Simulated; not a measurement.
{"formula": "La3YCo2", "space_group": "C2/m", "property": "plasma frequency and Fermi velocity", "method": {"name": "r²SCAN", "program": "The DFT code and BoltzTraP2 26.3.1", "known_error": "In our tests on 28 metals, its plasma frequencies missed the measured ones by 13% in the median and were mostly too high, most of all in the magnets Fe and FeSn, at 1.7 and 2.6 times the measured."}, "notes": ["BoltzTraP2 interpolated the bands from 3692 irreducible k-points. The sums over the Fermi surface are at 300 K, without spin–orbit coupling. The plasma frequency is Drude's, unscreened. All electrons are taken to have one mean free path λ, which isn't calculated. Correlations that make electrons heavier are left out.", "These are the figures of the magnetic order that is given, and can change much with that order.", "The remaining notes are on the crystal's structure and ground state.", "r²SCAN puts the magnetic metals Cr, Fe and Co too low in energy beside many of their compounds, so one that has been made can seem unstable, most of all where that element is among its competing phases."], "caution": "The crystal's structure or ground state is in some doubt; see the notes after the results.", "values": {"plasma_frequency_eV": 2.39, "rms_fermi_velocity_1e5_m_per_s": 2.57, "resistivity_times_mean_free_path_1e-16_ohm_m2": 24.2, "lowest_plasma_frequency_eV": 2.02, "highest_plasma_frequency_eV": 2.62, "resistivity_times_mean_free_path_along_best_axis_1e-16_ohm_m2": 20.9, "resistivity_times_mean_free_path_along_worst_axis_1e-16_ohm_m2": 30.8, "spin_polarisation_of_current_percent": 15}, "structure": {"cell": {"a": 16.911, "b": 4.034, "c": 12.114, "beta": 123.64}, "sites": [["La", "4i", 0.0483, 0, 0.2017], ["La", "4i", 0.1888, 0, 0.5601], ["La", "4i", 0.3035, 0, 0.9343], ["Y", "4i", 0.4319, 0, 0.3193], ["Co", "4i", 0.1353, 0, 0.8631], ["Co", "4i", 0.3819, 0, 0.6095]], "relaxed_in": "r²SCAN", "starting_structure": "a calculated one from the Alexandria database"}, "ground_state": {"method": "r²SCAN", "program": "dft", "energy_above_hull_meV_per_atom": 123, "magnetic_order": "ferromagnetic", "kind_of_order_is_decided_in_this_method": false}, "notes_on_the_results": {"notes": ["The plasma frequency is 2.62 eV at 16° from the normal to the ab plane, 2.49 along b and 2.02 at 16° from a, with a root mean square of 2.39.", "The resistivity times λ is 20.9 × 10⁻¹⁶ Ω m² at 16° from the normal to the ab plane, 23.0 along b and 30.8 at 16° from a, with a harmonic mean of 24.2.", "The mean plasma frequency is 1.82 eV for the majority spin and 1.55 eV for the minority spin, which add in squares. In these sums the two spins have 0.46 and 0.49 states per eV and atom, with root-mean-square velocities of 2.81 and 2.32 × 10⁵ m/s. With one relaxation time, the current's spin polarisation is 15%, in favour of the majority spin.", "The remaining notes are on the crystal's structure and ground state.", "The magnetic order is undecided, since the lowest states are too close to rank with confidence. DFT often gives a metal weak moments that the real one lacks, so this one's may not be real."]}, "run_times": {"this_property": ["r²SCAN single point with band energies, 17 runs (12 atoms, 288 k-points, spin-polarised): from 66 s (bands at 198 k-points) to 3.4 min (bands at 528 k-points) on 16 vCPUs (AMD EPYC), summing to 35 min.", "BoltzTraP2, band interpolation and Boltzmann transport, 4 runs (12 atoms, 14 bands): from 3 s (198 irreducible k-points) to 8 s (1,224 irreducible k-points) on 4 vCPUs (AMD EPYC), summing to 19 s.", "BoltzTraP2, band interpolation and Boltzmann transport (12 atoms, 14 bands, 3,692 irreducible k-points): 37 s on 32 vCPUs (Intel Xeon).", "Together these used 9.7 vCPU-hours."]}}